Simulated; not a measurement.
{"formula": "HfIrAl", "space_group": "Pnma", "property": "orbital make-up of the electronic states", "method": {"name": "r²SCAN, with Löwdin's projections of the states", "program": "our DFT code", "known_error": "In our tests on 61 crystals, our DFT code and VASP agreed within 0.05 eV on a centre and 1 point on a share nine times in ten, but another choice of orbitals often changes a share by 10 to 60% of itself, and typically moves a centre by 0.1 eV, or by 0.3 for an early metal's d and 0.7 for a metal's p."}, "notes": ["Our DFT code projects the states on free atoms' orbitals, made orthogonal by Löwdin's method, and our own script averages over energy, so counts and shares are approximate.", "A shell's centre is the mean energy of the middle 80% of its filled states, over all its element's atoms, and its marks are the means around their 10% and 90% points. Its count includes its share of the bonds, so a formally empty shell has one too.", "Energies are from the Fermi level, and states are counted down to −12 eV, or −17 for Hf 5d and Al 3p. A shell may have gaps between its marks, so its centre is a mean and needn't be a level. Weight in a distant band can pull a mark far out, and the centre too.", "Densities of states are of both spins, and are converged to about 5%, except beside narrow peaks and in dips. Those at the Fermi level are averaged over about 0.1 eV, so beside a steep edge they take in its tail.", "The rest of the states lies in shells that aren't named, such as most elements' outer s, or in no orbital, as between the atoms. Most metals' empty p shells aren't projected on, so their neighbours' counts and shares take in part of that weight.", "These states are calculated without spin–orbit coupling, which would split Hf 5d and Ir 5d."], "values": {"filled_shells": {"Hf 5d": {"electrons_per_atom": 2.9, "centre_eV": -3.09, "lower_mark_eV": -6.0, "upper_mark_eV": -0.6}, "Ir 5d": {"electrons_per_atom": 8.1, "centre_eV": -3.49, "lower_mark_eV": -5.1, "upper_mark_eV": -2.0}, "Al 3p": {"electrons_per_atom": 2.3, "centre_eV": -3.81, "lower_mark_eV": -7.1, "upper_mark_eV": -0.8}}, "states_at_the_fermi_level_per_eV_per_atom": 0.44, "mean_states_per_eV_per_atom_in_ranges_from_the_fermi_level": {"−1.5 to 0 eV": 0.47, "−0.3 to 0 eV": 0.37, "0 to 0.3 eV": 0.52, "0 to 1.5 eV": 0.52}, "shares_at_the_fermi_level_percent": {"Hf 5d": 44, "Al 3p": 23, "Ir 5d": 20, "the rest": 13}, "states_at_the_fermi_level_per_eV_per_atom_of_its_element": {"Hf 5d": 0.58, "Ir 5d": 0.26, "Al 3p": 0.3}}, "structure": {"cell": {"a": 6.33, "b": 4.271, "c": 7.554}, "sites": [["Hf", "4c", 0.026, 0.25, 0.1777], ["Ir", "4c", 0.249, 0.25, 0.8819], ["Al", "4c", 0.1422, 0.25, 0.5587]], "relaxed_in": "r²SCAN", "starting_structure": "a calculated one from the Open Quantum Materials Database"}, "ground_state": {"method": "r²SCAN", "program": "our DFT code", "energy_above_hull_meV_per_atom": 0, "magnetic_order": "none"}, "notes_on_the_results": {"notes": ["Within 1.5 eV of the Fermi level the density of states, per eV and atom and averaged over about 0.1 eV, is highest (0.69) at the upper end of that range. Within 1.5 eV of the Fermi level it is lowest (0.25) at +1.25 eV."]}, "run_times": {"this_property": ["Our DFT code, r²SCAN single point with density of states (12 atoms, 240 k-points, 1,485-point k-mesh for the density of states): 31 s on 16 vCPUs (AMD EPYC)."]}}